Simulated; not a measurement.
{"step": "cyclo[CCCH2CHCHCHCHCH]* → cyclo[CCCHCHCHCHCHCH]* + H*", "face": "IrSi(011)", "about": "Part of a network of reactions for the thermal atomic layer deposition of IrSi on itself. The slab was cut from the crystal at rev-vdW-DF2's lattice (a = 5.556, b = 3.295, c = 6.265 Å), and is 7.4 Å thick, with its lowest 50% of atoms held and Si outermost. In rev-vdW-DF2 it had the lowest surface energy, by only 1 to 3%, of 38 endings of 9 low-index faces that aren't polar, each in its smallest cell, at chemical potentials midway between those of the film's equilibria with its two neighbouring solids. In rev-vdW-DF2's tests of this slab with Cl, CO and an adatom, a finer k-mesh than the energies' moved an energy of adsorption by up to 0.03 eV (1.6%), and more held layers by 0.07 eV (4.1%), where the percentages are of those energies' mean size.", "method": "Plane-wave PAW DFT in our DFT code. rev-vdW-DF2 made the structures and vibrations, from starts that learned potentials proposed, and r²SCAN+rVV10, optB88-vdW and RPBE are single points on those structures. optB88-vdW is close kin to rev-vdW-DF2, so their agreement shows little, and RPBE has no dispersion, so it binds large fragments too weakly. A star marks what is adsorbed. Each fragment is alone in its cell on a clean face, where a film that grows is crowded and rough. Energies are electronic, with no zero-point energy unless they say so. The slab is Ir48Si48, with its lowest 48 atoms held, in a cell of 1.57 nm² by 25 Å, with a dipole correction. Its k-mesh is 2×2 shifted for structures and 2×2 shifted for energies, which are extrapolated from a Gaussian smearing of 0.2 eV. Each energy had a search for lower electronic states. rev-vdW-DF2's also tested for a magnet, and the other methods have spin only where it found one. Wavenumbers are with the slab held still, so by the reduced mass the stretch of a bond to one of its atoms is too low, by up to about half where that atom is much the lighter. Reactants and products are each at their lowest found, and apart, from runs that aren't among those timed here. Atoms count as bonded within 1.22 times the sum of their covalent radii plus 0.1 Å, and hollows of different stacking aren't told apart.", "search": "The learned potential PET-MAD began 18 scans and 40 guesses with the bonds half made, and refined the lowest, which it also tried at 24 other places. Another learned potential climbed from 32 copies of the lowest tops. A second search began from a low pose of cyclo[CCCH2CHCHCHCHCH]* that DFT had relaxed, and DFT also tried pulling that apart. DFT tried 4 of the lowest paths, and a lower one may exist. Moves between sites and conformers are taken to be faster than the step. One calculator jumped between all these structures, which is the likely cause of any warning on its trajectory's energy.", "known_errors": ["Against 15 barriers of small molecules on Ru, Rh, Ir and NiAl, derived from measurements (three are those of functionals that match molecular beams, one of them RPBE), the mean absolute error was 0.41 eV (46% of the mean size) in rev-vdW-DF2, 0.50 (55%) in r²SCAN+rVV10, 0.35 (39%) in optB88-vdW and 0.16 (18%) in RPBE. On average rev-vdW-DF2 put the 7 from the gas 0.56 eV (77%) too low, the 5 splittings on the surface 0.29 eV (31%) too low and the 3 recombinations 0.28 eV (22%) too high. In rev-vdW-DF2, 29 differences between them of over 0.2 eV (0.87 on average) were 58% off, and 86% had the right sign. So rev-vdW-DF2 missed our pass mark (0.2 eV and 25%, with differences under 50% off and 85% right in sign). RPBE met it. Trends between faces are barely tested. No measured case had a halogen, a precursor or a large ligand, or was on Mo or a silicide.", "A random 162 steps were searched again on PET-MAD alone, about three times as hard and from another seed. In rev-vdW-DF2 its top was over 0.1 eV lower (about 14% of a typical barrier) in 24, and that much higher in 11. Only 10 of the lower ones were converged saddles that lead to the products, and those were at most 0.5 eV lower.", "As a test of the program alone, VASP made r²SCAN+rVV10 single points on the same structures for 1099 steps of smaller fragments without spin. Its barriers differed from our DFT code's by a mean 0.004 eV (0.6% of their mean size), and by at most 0.03."], "outcome": "The top is a saddle that was converged on DFT's forces, with a negative curvature along its mode. DFT relaxations from its two sides gave the structures before and after it. Those could stop at 0.05 eV/Å, so either may be a shelf and no true minimum.", "top_above_the_reactants_eV": {"rev-vdW-DF2": 1.49, "r²SCAN+rVV10": 1.5, "optB88-vdW": 1.62, "RPBE": 1.32, "range": "0.30 eV, 20% of their mean size (0.13 eV without RPBE)"}, "reaction_energy_eV": {"rev-vdW-DF2": 0.46, "r²SCAN+rVV10": 0.28, "optB88-vdW": 0.72, "RPBE": 0.78, "range": "0.50 eV, 89% of their mean size (0.44 eV without RPBE)", "signs": "agree"}, "rates": {"about": "By transition-state theory, at kT/h over the highest in free energy of the top and the two sides, with no tunnelling, diffusion or count of equivalent paths. Where two fragments meet, a constant is per site, and is to be multiplied by both coverages. The adsorbate's atoms vibrate harmonically on a rigid slab, with imaginary modes and those under 50 cm⁻¹ raised to that, which understates the entropy of what is loosely bound.", "°C": [200, 300, 400], "forward": {"rev-vdW-DF2_zero_point_change_to_the_top_eV": -0.19, "rev-vdW-DF2_prefactor_over_the_top_at_300_°C_per_s": "2.7e+13", "log10_rate_constant_per_s": {"rev-vdW-DF2": [-0.6, 1.9, 3.7], "r²SCAN+rVV10": [-0.6, 1.9, 3.7], "optB88-vdW": [-1.9, 0.9, 2.8], "RPBE": [1.2, 3.4, 5.0], "range": [3.1, 2.5, 2.2], "range_without_RPBE": [1.3, 1.0, 0.9]}}, "backward": {"rev-vdW-DF2_zero_point_change_to_the_top_eV": -0.04, "rev-vdW-DF2_prefactor_over_the_top_at_300_°C_per_s": "7.6e+13", "log10_rate_constant_per_s": {"rev-vdW-DF2": [3.3, 5.2, 6.5], "r²SCAN+rVV10": [1.2, 3.5, 5.1], "optB88-vdW": [4.7, 6.4, 7.5], "RPBE": [8.5, 9.5, 10.2], "range": [7.3, 6.0, 5.1], "range_without_RPBE": [3.5, 2.9, 2.4]}}}, "in_rev-vdW-DF2": {"apart": {"cyclo[CCCH2CHCHCHCHCH]*": "C to 2 Ir; C to 1 Ir and 1 Si; C to 1 Si", "cyclo[CCCHCHCHCHCHCH]*": "C to 1 Ir (×3); C to 1 Ir and 1 Si; C to 1 Si", "H*": "H to 1 Ir"}, "along_the_path": {"before": {"eV_against_the_top_on_the_structures_mesh": -0.82, "parting_C3–H4_Å": 1.11, "bonded": "C to 1 Ir and 1 Si (×2)"}, "top": {"eV_against_the_top_on_the_structures_mesh": 0.0, "parting_C3–H4_Å": 1.61, "bonded": "C to 1 Ir and 1 Si (×2); H to 1 Ir"}, "after": {"eV_against_the_top_on_the_structures_mesh": -0.25, "parting_C3–H4_Å": 2.36, "bonded": "C to 1 Ir and 1 Si (×2); H to 1 Ir"}}, "at_the_top": {"bonds_to_the_slab_Å": {"C1–Si(s)": [1.87], "C1–Ir(s)": [2.32], "C2–Si(s)": [1.88], "C2–Ir(s)": [2.17], "H4–Ir(s)": [1.75]}, "own_bonds_Å": {"C1–C2": 1.51, "C2–C3": 1.47, "C3–C6": 1.4, "C6–C8": 1.4, "C8–C10": 1.41, "C10–C12": 1.42, "C1–C14": 1.41, "C12–C14": 1.4}, "bader_charge_e": -1.32, "bader_charges_e": {"C1": -0.71, "C2": -0.72, "C3": -0.02, "C6": -0.01, "C8": -0.01, "C10": -0.02, "C12": -0.01, "C14": -0.01}, "work_function_eV": {"clean": 4.95, "with_it": 4.49}, "d_band_centre_of_the_bonded_atoms_when_clean_eV": -2.12, "largest_move_of_a_slab_atom_Å": 0.21, "wavenumbers_cm-1": "744i 51 88 95 168 213 246 334 351 370 417 502 514 597 676 679 731 781 799 826 867 888 907 920 957 969 995 1115 1155 1177 1219 1273 1309 1347 1399 1437 1464 1513 1531 3017 3022 3032 3041 3049 3055", "structure_Å": "C1 0.00 0.00 1.28; C2 0.76 -1.29 1.07; C3 1.81 -1.71 2.02; H4 2.60 -2.72 1.04; H5 2.74 -1.14 2.01; C6 1.48 -2.42 3.18; H7 2.32 -2.81 3.76; C8 0.21 -2.75 3.65; H9 0.20 -3.57 4.38; C10 -1.06 -2.16 3.49; H11 -1.83 -2.72 4.03; C12 -1.56 -0.93 3.02; H13 -2.57 -0.72 3.41; C14 -1.08 0.08 2.18; H15 -1.67 1.00 2.15; Ir(s) -1.19 -0.11 -0.72; Si(s) 0.85 1.16 0.08; Ir(s) 1.43 -1.08 -0.99; Si(s) -0.47 -2.34 0.12; Ir(s) 3.49 -3.02 -0.43"}}, "run_times": ["a search for a fragment's poses with the learned potential PET-MAD (111 atoms): 938 s on 16 vCPUs (AMD EPYC).", "a search for a step's saddles with the learned potential PET-MAD, 2 runs (111 atoms): 565 to 992 s each on 16 vCPUs (Intel Xeon).", "rev-vdW-DF2 search for a saddle and its ends in our DFT code, with the learned potential PET-MAD choosing the steps, 4 runs (111 atoms): 719 to 1,813 s each on 16 vCPUs (AMD EPYC, Intel Xeon).", "rev-vdW-DF2 relaxation of a slab in our DFT code (96 atoms): 55 s on 16 vCPUs (AMD EPYC).", "rev-vdW-DF2 single point on a slab in our DFT code, with a search for lower electronic states, 3 runs (96 to 111 atoms): 29 to 309 s each on 16 vCPUs (AMD EPYC).", "r²SCAN+rVV10 single point on a slab in our DFT code, with a search for lower electronic states, 2 runs (96 to 111 atoms): 116 to 688 s each on 16 vCPUs (AMD EPYC, Intel Xeon).", "optB88-vdW single point on a slab in our DFT code, with a search for lower electronic states, 2 runs (96 to 111 atoms): 31 to 53 s each on 16 vCPUs (AMD EPYC).", "RPBE single point on a slab in our DFT code, with a search for lower electronic states, 2 runs (96 to 111 atoms): 21 to 76 s each on 16 vCPUs (AMD EPYC, Intel Xeon).", "searches for saddles and their ends with a learned potential, and not DFT (111 atoms): 8 s on one shared H100.", "rev-vdW-DF2 force constants of an adsorbate by finite differences in our DFT code, 3 runs (111 atoms): 627 to 1,257 s each on 16 vCPUs (AMD EPYC, Intel Xeon)."]}